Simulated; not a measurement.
{"material": "amorphous Al₅₃B₂₉Si₁₈ oxide", "family": "silicate glasses and oxynitrides", "design": {"base": "Al", "second": "Si", "second_percent": 18, "third": "B", "third_percent": 29, "fourth": null, "fourth_percent": 0, "nitrogen": 0}, "nominal_atomic_percent": {"Al": 20.46, "B": 11.2, "O": 61.39, "Si": 6.95}, "method": "One cell of this glass, which learned potentials quenched from the melt and DFT then relaxed. One cell's values scatter about the glass's. Springs kept the hot anions from pairing. So fast a quench leaves more disorder than a real glass has, and the composition may really crystallise or unmix. VASP then calculated the cells in r²SCAN+rVV10 at one k-point, without spin. A cell counts as relaxed if no force is over 0.15 eV/Å. A learned potential proposes how the ions follow a strain or a field, and directions in which it slides are pinned. That can leave one cell's modulus a fifth too high. The moduli are Voigt's averages, an upper bound. Neighbours are counted within 1.32 times the cation's usual distance to its three nearest anions, and their means are over the cations. The mean bond length averages each kind of bond's median. The formation energy is from the elements' crystals and molecules, whose runs had their own cutoff and k-meshes, with no correction. The electrons' responses are plain r²SCAN's. The spectrum is of independent electrons on a finer mesh, with the empty bands raised by HSE06's shift. Tauc's line is fitted where α is 30,000 to 200,000 per cm, and no gap is given where it ends well below the cells' lowest transitions. The index is at 633 nm, from ε∞ in a finite field, with that spectrum's dispersion.", "check_against_measurements": {"summary": "Against measurements on dense films and bulk glasses of oxides and oxynitrides, this method's mean error, and its root-mean-square error in a change, were: density 1% low and 5% (45 cases); Young's modulus 18% low and 21% (29 cases); index 1% high and 3% (34 cases); dielectric constant κ 3% low and 37% (76 cases); Tauc gap 13% low and 23% (31 cases, and 1 with no value). Over amorphous materials of all sorts, they were 1% high and 2% for 50 bond lengths, and 1% high and 13% for 53 coordination numbers. No formation energy or thermal conductivity was compared.", "properties": {"density": {"bar": "met", "least_change_taken_as_resolved": "12%"}, "Young's modulus": {"bar": "missed, with an error in a change of 21% (23% among films), against a bar of 11% and 64% for predicting no change", "least_change_taken_as_resolved": "26%"}, "refractive index": {"bar": "missed, with an error in a change of 4.1% among films, against a bar of 3.5% and 19% for predicting no change", "least_change_taken_as_resolved": "7%"}, "dielectric constant κ": {"bar": "missed, with an error in a change of 37% (45% among films), against a bar of 15% and 90% for predicting no change", "least_change_taken_as_resolved": "45%"}, "Tauc gap": {"bar": "missed, with an error in a change of 23%, against a bar of 9% and 39% for predicting no change", "least_change_taken_as_resolved": "26%"}, "mean bond length": {"bar": "missed, with an error in a change of 2.7% among films, against a bar of 2% and 22% for predicting no change", "least_change_taken_as_resolved": "4%"}, "mean coordination number": {"bar": "missed, with an error in a change of 13% (15% among films), against a bar of 10% and 69% for predicting no change", "least_change_taken_as_resolved": "17%"}}}, "atoms_in_the_cell": {"Al": 20, "B": 12, "O": 62, "Si": 7}, "density_g_per_cm3": 2.65, "youngs_modulus_gpa": 98.34, "mean_coordination": 3.897, "mean_bond_length_angstrom": 1.665, "formation_energy_ev_per_atom": -2.922, "bulk_modulus_gpa": 75.251, "shear_modulus_gpa": 38.348, "failures": [], "structure_from_the_learned_potential": {"cubic_cell_side_angstrom": 10.532, "positions_angstrom": {"Al": [[2.545, 6.311, 8.666], [3.875, 6.471, 3.924], [8.404, 5.692, 4.879], [4.467, 6.389, 0.594], [10.233, 7.214, 8.965], [4.562, 3.912, 2.028], [7.11, 4.519, 2.001], [0.501, 7.792, 1.097], [10.509, 3.651, 5.821], [9.218, 5.168, 0.2], [0.635, 3.507, 8.884], [6.367, 1.758, 3.725], [4.444, 7.559, 6.596], [5.755, 9.627, 0.435], [6.643, 8.203, 4.787], [0.978, 5.648, 3.8], [9.022, 7.146, 2.626], [5.774, 4.409, 7.962], [1.832, 7.48, 6.276], [5.278, 1.745, 6.944]], "B": [[1.669, 1.726, 0.69], [6.873, 1.04, 9.005], [3.649, 1.81, 3.186], [0.046, 0.909, 2.44], [4.725, 10.045, 3.789], [3.341, 10.074, 6.86], [8.358, 2.955, 10.119], [7.915, 8.251, 7.465], [9.936, 9.03, 6.293], [2.48, 4.136, 10.474], [10.026, 9.778, 9.535], [2.121, 3.367, 4.274]], "O": [[3.159, 8.799, 6.281], [7.152, 4.718, 4.092], [3.721, 2.383, 1.997], [8.453, 5.723, 1.786], [9.522, 0.64, 1.602], [1.646, 3.67, 5.505], [7.79, 3.915, 0.416], [7.485, 3.956, 8.118], [3.231, 6.394, 7.043], [1.75, 8.778, 1.713], [10.163, 4.215, 7.491], [0.448, 8.432, 5.743], [2.862, 2.19, 4.203], [1.688, 3.052, 0.232], [5.615, 5.316, 1.532], [4.275, 0.393, 6.418], [6.2, 3.027, 2.491], [10.532, 0.142, 8.678], [5.94, 9.594, 4.084], [2.509, 10.312, 7.918], [7.855, 1.805, 9.725], [1.874, 4.233, 3.233], [4.518, 4.743, 3.859], [1.177, 1.463, 1.926], [5.11, 7.251, 4.957], [6.764, 1.198, 7.671], [5.684, 5.074, 6.306], [0.079, 6.338, 0.129], [9.357, 8.55, 1.659], [5.775, 2.663, 5.215], [0.203, 6.775, 2.711], [2.238, 6.616, 4.643], [4.739, 0.904, 3.514], [7.17, 8.458, 6.388], [8.979, 5.884, 9.058], [9.729, 3.472, 9.975], [4.21, 9.678, 1.17], [7.085, 9.876, 1.565], [8.359, 5.898, 6.556], [0.218, 8.652, 9.915], [3.503, 4.623, 0.669], [5.06, 8.186, 8.04], [3.219, 6.997, 10.066], [10.488, 0.727, 3.772], [3.56, 9.359, 3.612], [6.071, 0.188, 9.687], [8.775, 9.894, 10.047], [7.478, 7.826, 8.681], [8.033, 7.272, 4.068], [1.99, 4.69, 9.278], [9.327, 8.403, 7.476], [7.867, 1.038, 4.063], [5.752, 7.802, 0.092], [10.035, 5.037, 4.677], [1.045, 6.92, 7.899], [5.602, 5.785, 9.088], [4.74, 3.053, 7.929], [9.311, 10.147, 5.838], [3.841, 7.169, 2.249], [9.534, 2.283, 5.63], [1.927, 0.762, 10.308], [1.373, 2.196, 8.099]], "Si": [[5.747, 4.3, 4.927], [3.278, 8.785, 2.088], [1.523, 0.741, 8.713], [9.262, 0.916, 4.851], [8.671, 4.928, 7.774], [8.599, 9.931, 1.129], [5.958, 7.378, 9.059]]}}, "structure_relaxed_by_dft": {"cubic_cell_side_angstrom": 10.52, "positions_angstrom": {"Al": [[2.547, 6.305, 8.665], [3.87, 6.451, 3.925], [8.392, 5.686, 4.875], [4.452, 6.397, 0.621], [10.224, 7.209, 8.951], [4.562, 3.904, 2.012], [7.103, 4.522, 2.009], [0.496, 7.794, 1.091], [10.503, 3.648, 5.823], [9.213, 5.172, 0.211], [0.636, 3.514, 8.868], [6.367, 1.739, 3.705], [4.449, 7.543, 6.594], [5.738, 9.624, 0.436], [6.637, 8.192, 4.79], [0.967, 5.646, 3.792], [9.011, 7.161, 2.625], [5.761, 4.397, 7.95], [1.832, 7.456, 6.269], [5.29, 1.73, 6.918]], "B": [[1.678, 1.723, 0.692], [6.866, 1.035, 8.989], [3.646, 1.8, 3.151], [0.054, 0.903, 2.445], [4.717, 10.04, 3.795], [3.346, 10.058, 6.833], [8.362, 2.944, 10.122], [7.906, 8.243, 7.472], [9.928, 9.008, 6.289], [2.47, 4.143, 10.479], [10.008, 9.772, 9.51], [2.12, 3.361, 4.258]], "O": [[3.158, 8.773, 6.27], [7.139, 4.717, 4.082], [3.714, 2.376, 1.956], [8.437, 5.736, 1.787], [9.517, 0.653, 1.6], [1.651, 3.659, 5.497], [7.802, 3.904, 0.442], [7.473, 3.951, 8.113], [3.24, 6.374, 7.044], [1.733, 8.783, 1.72], [10.153, 4.224, 7.484], [0.438, 8.388, 5.731], [2.862, 2.182, 4.173], [1.685, 3.055, 0.242], [5.611, 5.318, 1.531], [4.285, 0.384, 6.386], [6.192, 3.023, 2.486], [0.007, 0.143, 8.653], [5.931, 9.581, 4.094], [2.511, 10.305, 7.89], [7.842, 1.807, 9.717], [1.855, 4.23, 3.217], [4.504, 4.725, 3.855], [1.193, 1.446, 1.928], [5.107, 7.234, 4.952], [6.775, 1.179, 7.647], [5.677, 5.06, 6.298], [0.087, 6.332, 0.13], [9.341, 8.555, 1.651], [5.778, 2.645, 5.2], [0.2, 6.777, 2.707], [2.235, 6.592, 4.643], [4.742, 0.902, 3.479], [7.167, 8.442, 6.387], [8.968, 5.882, 9.054], [9.726, 3.466, 9.959], [4.199, 9.667, 1.179], [7.068, 9.891, 1.561], [8.342, 5.899, 6.551], [0.206, 8.644, 9.904], [3.489, 4.639, 0.687], [5.052, 8.18, 8.04], [3.209, 6.996, 10.069], [10.484, 0.718, 3.779], [3.542, 9.366, 3.619], [6.052, 0.195, 9.679], [8.759, 9.902, 10.029], [7.467, 7.821, 8.692], [8.022, 7.267, 4.067], [1.987, 4.692, 9.274], [9.321, 8.393, 7.486], [7.87, 1.032, 4.052], [5.736, 7.794, 0.109], [10.023, 5.026, 4.674], [1.052, 6.912, 7.892], [5.603, 5.773, 9.076], [4.743, 3.028, 7.916], [9.307, 10.129, 5.836], [3.823, 7.166, 2.264], [9.521, 2.284, 5.634], [1.931, 0.771, 10.282], [1.371, 2.205, 8.078]], "Si": [[5.737, 4.282, 4.919], [3.26, 8.784, 2.101], [1.529, 0.745, 8.688], [9.257, 0.912, 4.856], [8.656, 4.928, 7.768], [8.584, 9.942, 1.123], [5.947, 7.367, 9.063]]}}, "run_times": ["melt and quench on the learned potential PET-MAD-S 1.6 (with VASP's single points, to correct its pressure), 6 runs (101 atoms): 5,137 to 7,074 s each on 4 vCPUs (AMD EPYC).", "r²SCAN+rVV10 relaxation in VASP, 6 runs (101 atoms): 211 to 580 s each on 16 vCPUs (AMD EPYC, Intel Xeon).", "r²SCAN response to a field in VASP, 4 runs (101 atoms): 493 to 1,556 s each on 16 vCPUs (AMD EPYC, Intel Xeon).", "r²SCAN+rVV10 force constants in VASP, 4 runs (101 atoms): 540 to 935 s each on 16 vCPUs (AMD EPYC, Intel Xeon).", "r²SCAN+rVV10 elastic constants in VASP, 6 runs (101 atoms): 547 to 1,377 s each on 16 vCPUs (AMD EPYC, Intel Xeon).", "HSE06 levels in VASP, 4 runs (101 atoms): 93 to 163 s each on 16 vCPUs (AMD EPYC, Intel Xeon).", "r²SCAN optical spectrum in VASP, 4 runs (101 atoms): 299 to 719 s each on 16 vCPUs (AMD EPYC)."]}